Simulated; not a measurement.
{"material": "amorphous Sb₄₀Se₃₁Te₂₉", "family": "selector and phase-change alloys", "design": {"base": "Sb", "second": "Te", "second_percent": 29, "third": "Se", "third_percent": 31, "fourth": null, "fourth_percent": 0}, "nominal_atomic_percent": {"Sb": 40.0, "Se": 31.0, "Te": 29.0}, "method": "One cell of this glass, which learned potentials quenched from the melt and DFT then relaxed. One cell's values scatter about the glass's. The melts were cooled under a load, which was chosen to bring six trial glasses near their measured densities. So fast a quench leaves more disorder than a real glass has, and the composition may really crystallise or unmix. VASP then calculated the cells in r²SCAN+rVV10 at one k-point, without spin. A cell counts as relaxed if no force is over 0.15 eV/Å. A learned potential proposes how the ions follow a strain or a field, and directions in which it slides are pinned. That can leave one cell's modulus a fifth too high. The moduli are Voigt's averages, an upper bound. Neighbours are counted within 0.4 Å of the sum of their covalent radii but not across four-membered rings, and their means are over the atoms. The mean bond length averages each kind of bond's median. The formation energy is from the elements' crystals and molecules, whose runs had their own cutoff and k-meshes, with no correction. The electrons' responses are plain r²SCAN's. The spectrum is of independent electrons on a finer mesh, with the empty bands raised by HSE06's shift. Tauc's line is fitted where α is 100,000 to 400,000 per cm. The index is at 1550 nm, from that spectrum alone. The index leaves out the defects' absorption, below the Tauc gap or under 0.25 eV in r²SCAN. A nearly gapless cell's index can be a fifth from the others'.", "check_against_measurements": {"summary": "Against measurements on chalcogenide films and glasses, this method's mean error, and its root-mean-square error in a change, were: density 3% low and 4% (32 cases, and 1 with no value); Young's modulus 14% low and 20% (32 cases); index 7% high and 11% (18 cases); dielectric constant κ 4% high and 24% (8 cases, and 2 with no value); Tauc gap 22% low and 29% (27 cases). Over amorphous materials of all sorts, they were 1% high and 2% for 50 bond lengths, and 1% high and 13% for 53 coordination numbers. Between like materials the Tauc gap did no better than predicting no change. There were too few cases to judge dielectric constant κ. No formation energy or thermal conductivity was compared.", "properties": {"density": {"bar": "met", "least_change_taken_as_resolved": "10%"}, "Young's modulus": {"bar": "missed, with an error in a change of 20%, against a bar of 13% and 44% for predicting no change", "least_change_taken_as_resolved": "22%"}, "refractive index": {"bar": "missed, with an error in a change of 11%, against a bar of 3.5% and 22% for predicting no change", "least_change_taken_as_resolved": "13%"}, "mean bond length": {"bar": "missed, with an error in a change of 2.7% among films, against a bar of 2% and 22% for predicting no change", "least_change_taken_as_resolved": "4%"}, "mean coordination number": {"bar": "missed, with an error in a change of 13% (15% among films), against a bar of 10% and 69% for predicting no change", "least_change_taken_as_resolved": "17%"}}, "failed": {"Tauc gap, between like materials": "an error in a change of 29%, against a bar of 9% and 24% for predicting no change"}}, "atoms_in_the_cell": {"Sb": 40, "Se": 31, "Te": 29}, "density_g_per_cm3": 5.498, "youngs_modulus_gpa": 18.881, "mean_coordination": 2.6, "mean_bond_length_angstrom": 2.759, "formation_energy_ev_per_atom": -0.1, "bulk_modulus_gpa": 15.868, "shear_modulus_gpa": 7.253, "failures": [], "structure_from_the_learned_potential": {"cubic_cell_side_angstrom": 14.779, "positions_angstrom": {"Sb": [[12.09, 5.412, 7.626], [7.17, 9.823, 12.596], [10.22, 11.122, 0.547], [2.147, 13.099, 3.191], [8.087, 8.965, 8.79], [1.033, 0.956, 8.345], [6.2, 0.773, 4.091], [11.806, 9.922, 8.386], [12.64, 3.334, 11.098], [1.258, 2.126, 4.16], [12.608, 14.534, 0.295], [0.148, 11.101, 9.834], [4.19, 14.362, 5.864], [2.602, 6.96, 4.621], [3.837, 7.3, 11.976], [8.732, 0.796, 0.146], [5.261, 2.867, 13.504], [14.329, 7.186, 10.64], [6.589, 14.662, 11.545], [12.2, 8.882, 4.931], [12.402, 4.422, 3.728], [12.778, 1.405, 6.62], [3.822, 12.961, 9.505], [12.627, 7.869, 0.837], [10.703, 4.648, 0.233], [4.38, 6.855, 8.46], [0.961, 4.596, 1.107], [8.286, 12.18, 3.956], [10.657, 13.731, 11.643], [1.595, 3.758, 12.085], [8.401, 12.482, 8.773], [8.955, 2.931, 6.033], [4.621, 10.331, 4.08], [4.178, 10.311, 8.35], [7.929, 7.803, 14.674], [0.329, 14.508, 12.212], [12.733, 13.007, 4.64], [7.159, 4.556, 2.038], [1.334, 11.045, 0.241], [4.554, 9.12, 0.795]], "Se": [[1.783, 13.252, 7.86], [13.443, 9.562, 11.384], [5.866, 2.485, 1.219], [0.174, 14.402, 5.018], [4.701, 0.354, 13.495], [5.588, 14.254, 8.047], [14.169, 2.836, 13.149], [14.203, 2.741, 2.095], [9.439, 3.234, 2.071], [2.922, 5.555, 6.799], [6.463, 11.657, 10.335], [8.903, 0.049, 9.714], [11.665, 13.772, 6.894], [12.382, 12.434, 13.57], [2.09, 9.268, 9.645], [2.875, 0.749, 2.617], [10.204, 10.166, 6.329], [10.194, 11.395, 10.404], [13.929, 10.882, 5.463], [12.277, 10.205, 1.907], [11.47, 1.936, 4.447], [14.744, 12.558, 1.89], [10.992, 1.369, 13.665], [6.995, 7.832, 10.937], [10.459, 6.746, 1.767], [1.465, 12.175, 11.78], [6.45, 13.338, 2.572], [2.105, 8.906, 1.654], [10.388, 7.914, 9.349], [3.435, 12.39, 0.859], [2.419, 2.844, 14.497]], "Te": [[2.576, 10.015, 5.995], [8.531, 5.376, 13.317], [6.899, 2.885, 8.122], [5.302, 7.552, 3.967], [14.754, 4.08, 9.42], [6.56, 11.007, 5.965], [10.424, 6.001, 5.414], [4.738, 6.426, 14.54], [4.325, 4.748, 10.301], [6.376, 4.043, 4.692], [10.415, 14.064, 2.074], [14.141, 7.032, 3.072], [7.096, 6.738, 7.19], [13.283, 14.529, 10.111], [8.344, 9.784, 2.437], [2.499, 1.092, 10.81], [1.181, 6.803, 12.968], [4.19, 10.174, 12.953], [8.169, 5.045, 9.154], [8.192, 13.149, 13.38], [12.053, 6.04, 11.868], [13.731, 7.955, 7.186], [10.853, 2.645, 8.282], [3.198, 2.089, 6.645], [14.192, 4.376, 5.93], [2.982, 4.453, 3.112], [7.846, 2.326, 12.242], [8.351, 0.144, 5.776], [10.173, 9.027, 13.329]]}}, "structure_relaxed_by_dft": {"cubic_cell_side_angstrom": 14.93, "positions_angstrom": {"Sb": [[12.319, 5.504, 7.641], [7.281, 9.764, 12.825], [10.349, 11.413, 0.436], [2.198, 13.258, 3.084], [8.177, 9.02, 8.836], [0.818, 1.234, 8.62], [6.142, 0.756, 4.793], [11.898, 9.976, 8.516], [12.805, 3.333, 11.194], [1.225, 2.16, 4.105], [12.769, 14.658, 0.288], [0.239, 11.141, 9.957], [3.529, 14.484, 6.348], [2.604, 6.998, 4.712], [3.827, 7.341, 12.137], [8.847, 0.809, 0.068], [5.381, 2.847, 13.417], [14.525, 7.246, 10.738], [6.824, 14.803, 11.514], [12.323, 9.008, 5.067], [12.518, 4.615, 3.717], [13.007, 1.397, 6.525], [3.929, 12.964, 9.713], [12.794, 8.129, 0.923], [10.79, 4.704, 0.034], [4.4, 6.912, 8.666], [1.062, 4.658, 1.113], [8.313, 12.544, 3.893], [10.79, 13.802, 11.787], [1.605, 3.722, 12.292], [8.598, 12.583, 8.873], [9.274, 2.884, 6.048], [4.745, 10.361, 4.144], [4.2, 10.33, 8.404], [8.084, 7.9, 0.019], [0.266, 14.586, 12.44], [12.934, 13.121, 4.608], [7.233, 4.462, 1.812], [1.581, 11.114, 0.192], [4.629, 8.954, 0.862]], "Se": [[1.749, 13.52, 8.121], [13.573, 9.624, 11.407], [5.927, 2.426, 0.984], [0.2, 14.52, 4.955], [4.814, 0.333, 13.353], [5.43, 14.363, 8.11], [14.261, 2.849, 13.292], [14.379, 2.865, 2.104], [9.588, 3.287, 1.907], [2.795, 5.754, 7.024], [6.595, 11.905, 10.418], [9.209, 0.004, 9.794], [11.867, 13.94, 6.845], [12.623, 12.529, 13.724], [2.186, 9.352, 9.844], [2.905, 0.796, 2.621], [10.278, 10.213, 6.452], [10.276, 11.438, 10.562], [13.992, 11.007, 5.641], [12.044, 10.286, 2.162], [11.688, 1.971, 4.381], [0.05, 12.601, 1.777], [11.159, 1.304, 13.764], [7.025, 7.921, 10.979], [10.748, 6.694, 1.706], [1.466, 12.297, 11.931], [6.57, 14.142, 2.732], [2.196, 9.021, 1.791], [10.462, 7.977, 9.472], [3.562, 12.597, 0.841], [2.484, 2.865, 14.655]], "Te": [[2.639, 10.186, 6.03], [8.447, 5.475, 13.503], [7.156, 2.769, 8.128], [5.335, 7.539, 4.151], [0.009, 4.12, 9.499], [6.627, 11.302, 5.947], [10.556, 6.025, 5.476], [4.607, 6.313, 14.698], [4.291, 4.766, 10.502], [6.485, 3.638, 4.447], [10.544, 14.163, 2.007], [14.264, 7.155, 3.156], [7.15, 6.654, 7.461], [13.41, 14.683, 10.293], [7.769, 10.757, 1.728], [2.402, 1.072, 11.017], [1.176, 6.878, 13.093], [4.26, 10.187, 13.253], [8.102, 4.952, 9.463], [8.268, 13.304, 13.497], [12.231, 6.08, 11.907], [13.901, 8.043, 7.283], [11.086, 2.625, 8.252], [2.999, 2.275, 6.878], [14.347, 4.469, 5.893], [3.041, 4.462, 3.183], [8.061, 2.338, 12.351], [8.608, 0.066, 5.981], [10.245, 9.087, 13.518]]}}, "run_times": ["melt and quench on a learned NEP in LAMMPS, and an anneal on PET-MAD-S 1.6, 6 runs (100 atoms): 837 to 2,028 s each on 4 vCPUs (AMD EPYC, Intel Xeon).", "r²SCAN+rVV10 relaxation in VASP, 5 runs (100 atoms): 741 to 2,403 s each on 16 vCPUs (AMD EPYC, Intel Xeon).", "r²SCAN response to a field in VASP, 2 runs (100 atoms): 2,993 to 20,993 s each on 16 vCPUs (AMD EPYC).", "r²SCAN+rVV10 force constants in VASP, 2 runs (100 atoms): 716 to 1,080 s each on 16 vCPUs (AMD EPYC).", "r²SCAN+rVV10 elastic constants in VASP, 5 runs (100 atoms): 1,078 to 1,987 s each on 16 vCPUs (AMD EPYC).", "HSE06 levels in VASP, 3 runs (100 atoms): 226 to 389 s each on 16 vCPUs (AMD EPYC, Intel Xeon).", "r²SCAN optical spectrum in VASP, 3 runs (100 atoms): 738 to 1,004 s each on 16 vCPUs (AMD EPYC).", "r²SCAN response to a field in VASP, with no result: 5,368 s on 16 vCPUs (Intel Xeon)."]}